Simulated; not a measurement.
{"formula": "Tc", "space_group": "P6_3/mmc", "property": "the elastic constants, and the bulk, shear and Young's moduli, in a hybrid", "method": {"name": "small strains in a hybrid, starting from the crystal as relaxed in r²SCANh", "program": "dft", "run_in": "r²SCANh", "as_run": ["The DFT code strained the relaxed crystal in r²SCANh. Its stresses are corrected for a coarse k-mesh by runs of r²SCAN. r²SCAN has next to no gap there, so that correction is rough. With unscreened exchange a metal's shear constants may be further off."], "in_general": "The crystal is strained slightly along each independent direction, in the hybrid that relaxed it and its own magnetic order. Each cell's atoms are relaxed on a coarse k-mesh, and r²SCAN's change of stress on a fine one corrects for that, except in a magnetic or correlated insulator, or where a strain nearly closes r²SCAN's gap. The moduli are Hill's means at 0 K. The DFT code relaxes the crystal and each strained cell's atoms, and gives the stresses. Our own scripts combine them and fit the constants.", "caveats": ["Those differ slightly, which adds to the error of any difference between the runs, and can by itself fail a check."]}, "caution": "Some of these results are doubtful; see the notes after them.", "structure": {"cell": {"a": 2.726, "c": 4.363}, "sites": [["Tc", "2c", "1/3", "2/3", 0.25]], "relaxed_in": "r²SCANh", "starting_structure": "a measured one from the Crystallography Open Database"}, "values": {"bulk_modulus_in_GPa": 335, "shear_modulus_in_GPa": 132, "Young's_modulus_in_GPa": 350}, "notes_on_the_results": {"notes": ["The DFT code strained the relaxed crystal in r²SCANh. Its stresses are corrected for a coarse k-mesh by runs of r²SCAN. r²SCAN has next to no gap there, so that correction is rough. With unscreened exchange a metal's shear constants may be further off.", "Elastic constants in GPa (atoms relaxed under strains of about 2%, x along a and y in the plane of a and b): C₁₁ = 539, C₁₂ = 267, C₁₃ = 196, C₃₃ = 614, C₄₄ = 102.", "A polycrystal, by Hill's mean: bulk modulus 335 GPa, shear modulus 132 GPa, Young's modulus 350 GPa, Poisson's ratio 0.33.", "A strain moves atoms by up to 0.06 Å, so a constant may depend on the strain's size.", "With 2,560 k-points on the coarse mesh in place of 1,764, the bulk and shear moduli are 335 and 132 GPa, and single strains' stiffnesses move by up to 2%.", "Held at the hybrid's lattice and not its own, and with its atoms relaxed, r²SCAN gives a bulk modulus of 335 GPa and a shear modulus of 137 GPa."], "on_the_method": {"caveats": ["With 2,560 k-points on the coarse mesh in place of 1,764, the bulk and shear moduli are 335 and 132 GPa, and single strains' stiffnesses move by up to 2%."]}}, "run_times": {"this_calculation": ["r²SCAN relaxation in a fixed cell for the elastic constants, 5 runs (2 atoms, 17,100 k-points): from 6 s (1 step) to 1.7 min (9 steps) on 16 vCPUs, summing to 3.7 min.", "r²SCANh relaxation in a fixed cell for the elastic constants, 4 runs (2 atoms, 1,764 k-points): from 62 s (1 step) to 8.6 min (8 steps) on 16 vCPUs, summing to 16 min.", "r²SCAN single point for the elastic constants, 8 runs (2 atoms): from 3 s (1,764 k-points) to 15 s (2,560 k-points) on 4 vCPUs (AMD EPYC), summing to 75 s.", "r²SCAN single point for the elastic constants, 2 runs (2 atoms, 17,100 k-points): 7 to 13 s each on 4 vCPUs (AMD EPYC).", "r²SCAN single point for the elastic constants, 2 runs (2 atoms, 17,100 k-points): 9 to 13 s each on 16 vCPUs (AMD EPYC).", "r²SCANh single point for the elastic constants, 4 runs (2 atoms, 2,560 k-points): 56 s to 5.8 min each on 16 vCPUs (AMD EPYC), summing to 11 min.", "Together these used 8.5 vCPU-hours."]}}